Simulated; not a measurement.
{"title": "A matched pair for the selective deposition of HfO₂: HfCl₄, with BuSH as the inhibitor, on NiAl(110) and on SiO₂", "precursor": "HfCl₄ [hafnium tetrachloride]", "inhibitor": "BuSH [butanethiol]", "series": ["Selective deposition: HfCl₄ [hafnium tetrachloride], after BuSH [butanethiol], on two surfaces. The first is each member in turn, and the second is amorphous SiO₂ with 4.1 OH per nm²"], "method": "Plane-wave PAW DFT, on periodic slabs. Learned potentials quenched any glass and proposed the poses and paths, and r²SCAN+rVV10 refined the lowest, so it gives the structures, bond lengths and charges. The other functionals' energies are single points on those structures, with hybrids only where the slab has a gap. A lower pose or path may exist, and only a few sorts of first reaction were searched. On a layer those were up to three sorts at what is left of the surface, and one attack on the inhibitor.", "known_errors": "Such calculations failed our test of whether they predict a measured selectivity. A kinetic rule, which we fixed beforehand, turned their energies into a call of growth on one surface, on the other, or with no selectivity. It was right for 22 of 50 published cases (44%), where always saying “no selectivity” is right for 25. Of the 25 selective cases it got 6 and had 3 backwards, and it called 9 of the other 25 selective. Where all the functionals agreed it was right for 19 of 38. On 24 further cases it got 11, as does that same guess. This tests the slabs, the energies and that rule together, and says nothing of any one energy's accuracy. The simpler comparisons of rates that are given here weren't tested themselves, and neither they nor the methods' agreement should be read as a forecast of whether or where a film grows. Each surface is one small, ideal patch, which is taken to stay as it is. A rate is that of the most reactive site that was found, however scarce, so a face with few such sites can seem as reactive as one with many. Steps, grain boundaries, dirt, later reactions, the precursor's decomposition in the gas and the growth of nuclei are left out, so a ratio of first steps' rates isn't a film's selectivity. This method's transition states missed our check against measurements: r²SCAN+rVV10 put 18 of 19, mostly of small molecules on silicon and metals, lower against the gas than experiments do, and was off by 0.38 eV on average (76% of their mean size, or 3.7 decades in a rate at 250 °C), and rev-vdW-DF2 by 0.30 eV (59%). A second check judged r²SCAN+rVV10's mean errors by pass marks that we fixed beforehand. Its measurements are mostly of small molecules, and its desorptions mostly of weakly bound ones, near 200 K. The 55 free-energy barriers to desorption from metals were 22% off, mostly too high, which passes, but is no better than guessing one value for all (rev-vdW-DF2 was 30% off, mostly too low, and misses). Without Au and Ag r²SCAN+rVV10's error is 32%, which would miss. The 31 on bare oxides and graphite were 18% off, which passes (rev-vdW-DF2 was 29% off, and misses). The 20 prefactors of desorption were 1.5 decades off, mostly too high, which only just passes, but is no better than guessing one value for all. The 16 free-energy barriers to a first reaction on metals were 26% off, mostly too low, which misses (rev-vdW-DF2 was 26% off, mostly too low, and misses). The 14 free-energy barriers to a layer's decomposition on metals were 51% off, mostly too high, which misses, and is no better than guessing one value for all (rev-vdW-DF2 was 50% off, and misses). The worst was four times too high, in a perfect layer that left its fragments no free site, and 3 more layers gave no value. The 10 chances that a precursor reacts at a collision were 4.2 decades off, too high in 8, which misses, and is no better than guessing one value for all (rev-vdW-DF2 was 4.0 decades off, too high in 8, and misses). About half of those references are our estimates from the dose that saturates a face, whereas the calculation is for its best site. The 12 chances that H₂ or CH₄ reacts at a collision with a metal were 1.6 decades off, too high in 12, which passes (rev-vdW-DF2 was 1.0 decades off, too high in 10, and passes). The 43 full layers' densities were 27% off, which misses. On metals the outcome was right for 42 of 43 molecules that react on heating, and 18 of 27 that leave whole, which misses. Another 5 of its slowest cases hadn't ended. No rate was checked for a precursor of Mo, Ru or Hf, on a native oxide, or for any precursor on a layer. The SiO₂ slab isn't in its lowest form. The values here count from the slab as it was prepared, unless they say otherwise.", "definitions": "Energies are electronic ones, in eV, with no zero-point term. A binding energy, a top and a reaction energy count from the surface and the molecule apart, and are negative where they lie lower. A reaction's top is its highest saddle, or what stands in for one, and its products may lie higher still. Its barrier is that top above the whole molecule's bound state, as it's given. No barrier was searched between that state and the gas or a path's start, so the desorption barrier is taken as the binding's size. A reaction's values are those of the site where its path was followed, and its product may lie lower at another. A table of the fastest reaction's rates takes each method's own fastest at each temperature. But on a layer each reaction's way in from the gas was followed too, and gives the top where it's the harder step. A layer's loss counts from the intact layer, with any co-reactant apart. It's that of one of the better-held molecules, so a weaker one may go sooner, and the last ones later. A method that has no value for it is given r²SCAN+rVV10's in the fates. Those and the uptakes are a freshly dosed layer's, before any co-reactant. A star marks what is bound to the surface, and ·H a molecule or ligand that has taken up a hydrogen.", "rates": {"about": "Rates are by transition-state theory, from each named method's energies on r²SCAN+rVV10's structures, with a value for each temperature. The spread is the range of the methods' logarithms. rev-vdW-DF2 and optB88-vdW are close kin, so their agreement shows little. Gases are ideal, with their translation, rigid rotation, symmetry number and spin. Calculated vibrations are r²SCAN+rVV10's harmonic ones, of the whole molecule and of the surface's light atoms that it engages. A small imaginary one counts as real, and any under 50 cm⁻¹ is raised to that. Vibrations from the clean face are r²SCAN+rVV10's harmonic ones for the same sort of state without the inhibitor, so they leave out any entropy that crowding takes. Estimated vibrations come from a rule of ours, which turns a gas's rigid motions into soft vibrations and is fitted to calculated ones, so their prefactors are only typical ones. On 919 calculated states, most of them outside that fit, it misses the free energy's thermal part by 12% on average (about 13-fold in a rate at 280 °C), and by far more with bulky ligands, so it's shifted to match a like calculated state where there is one. Every site is taken to cover 0.2 nm², to match the calculated one, to ignore its neighbours and to trap each molecule that strikes it while it's empty. Desorption follows from that by detailed balance. “At once” marks a constant over kT/h, about 10¹³ s⁻¹, where this theory fails and no spread is given. A reaction's rate is how fast an unreacted site is converted for good, if that were its only reaction. A product can fall back until its by-product leaves, or until a further step uses it up, which is assumed to take a second. Only the time that a site spends unreacted is counted, so a rate can exceed that step's. An H atom that splits off an arriving molecule on a metal is assumed not to return. The rate includes the wait for a molecule, so it can't exceed the collisions, and methods that all reach that limit may still differ on the barrier. Tunnelling, other conformers and a weakly bound molecule's free gliding are left out, so the spread isn't the whole error. These are single steps on an ideal face, and not rates of growth.", "celsius": [150, 250, 350], "pressures_Pa": {"precursor": 10, "inhibitor": 100}}, "surfaces": {"NiAl(110)": {"is": "bare NiAl(110)", "work_function_eV": {"r²SCAN+rVV10": 4.87}}, "SiO₂": {"is": "amorphous SiO₂ with 4.1 OH per nm²", "note": "This is one patch of 1.5 nm² of one glass, whose sites differ from each other and from other patches'. It has strained small rings, and hollows about 5 Å deep.", "slab's_band_edges_from_the_vacuum_eV": {"r²SCAN+rVV10": {"highest_filled": -8.15, "lowest_empty": -1.93}, "HSE06-D3(BJ)": {"highest_filled": -9.09, "lowest_empty": -1.75}}}}, "precursor_on_the_clean_surfaces": {"NiAl(110)": {"cell": "0.92 nm², 64 atoms before the gas, 3×3 k-points and 510 eV", "whole_molecule": {"held_by": "1 bond between its Hf and the face's Ni, 4 bonds between its Cl and the face's Al and 4 bonds between its Hf and the face's Al", "shortest_distances_Å": {"its Hf to the face's Ni": 2.38, "its Cl to the face's Al": 2.58, "its Hf to the face's Al": 3.25}, "its_most_stretched_bond": "Hf–Cl, by 7%", "bader_charge_of_the_bound_molecule_e": -0.82, "binding_energy_eV": {"r²SCAN+rVV10": -1.55, "rev-vdW-DF2": -1.38, "optB88-vdW": -1.43, "spread": "0.17 eV (11%)"}, "vibrations": "calculated", "desorption": {"log10_prefactor_per_second_at_250_C": 16.8, "log10_rate_constant_per_second": {"r²SCAN+rVV10": [-0.5, 2.9, 5.1], "rev-vdW-DF2": [1.6, 4.5, 6.5], "optB88-vdW": [0.9, 4.0, 6.0], "spread": [2.1, 1.6, 1.4]}}}, "fastest_reaction_by_r²SCAN+rVV10_at_250_C": {"equation": "HfCl₄ → HfCl₃* + Cl*", "doubts": ["Some of these results are doubtful; see the notes after them."], "sort": "scission of its Hf–Cl bond", "lengths_at_its_top_Å": {"Hf–Cl, parting": 3.21}, "bader_charge_of_the_gas's_atoms_at_its_end_e": -0.49, "barrier_eV": {"r²SCAN+rVV10": 0.38, "rev-vdW-DF2": 0.44, "optB88-vdW": 0.45, "spread": "0.07 eV (18%)"}, "top_eV": {"r²SCAN+rVV10": -1.17, "rev-vdW-DF2": -0.94, "optB88-vdW": -0.99, "spread": "0.23 eV (20%)"}, "reaction_energy_eV": {"r²SCAN+rVV10": -1.28, "rev-vdW-DF2": -1.0, "optB88-vdW": -1.02, "spread": "0.28 eV (22%)"}, "vibrations": "calculated", "log10_prefactor_per_second_at_250_C": 12.8, "notes_on_the_results": {"doubts": ["By r²SCAN+rVV10 at 250 °C its product mostly falls back, so its rate rests on the assumed further step, and would be higher if that is quicker, as when its parts move apart on the metal or one of them desorbs."]}}, "log10_rate_of_the_fastest_reaction_per_site_per_second": {"r²SCAN+rVV10": [-2.8, -2.2, -2.8], "rev-vdW-DF2": [-4.1, -3.8, -5.1], "optB88-vdW": [-4.6, -3.9, -4.9], "spread": [1.8, 1.7, 2.3]}}, "SiO₂": {"cell": "1.45 nm², 101 atoms before the gas, 1×1 k-points and 540 eV", "whole_molecule": {"held_by": "2 bonds between its Hf and the face's O and 2 hydrogen bonds between its Cl and the face's H", "shortest_distances_Å": {"its Hf to the face's O": 2.32, "its Cl to the face's H": 2.36}, "its_most_stretched_bond": "Hf–Cl, by 6%", "bader_charge_of_the_bound_molecule_e": -0.04, "binding_energy_eV": {"r²SCAN+rVV10": -1.32, "rev-vdW-DF2": -1.03, "optB88-vdW": -1.28, "HSE06-D3(BJ)": -1.36, "ωB97M-V": -1.44, "spread": "0.41 eV (31%)"}, "vibrations": "calculated", "desorption": {"log10_prefactor_per_second_at_250_C": 17.4, "log10_rate_constant_per_second": {"r²SCAN+rVV10": [3.0, 5.7, 7.6], "rev-vdW-DF2": [6.4, 8.5, 9.9], "optB88-vdW": [3.5, 6.2, 8.0], "HSE06-D3(BJ)": [2.5, 5.4, 7.3], "ωB97M-V": [1.6, 4.6, 6.7], "spread": [4.8, 3.9, 3.2]}}}, "fastest_reaction_by_r²SCAN+rVV10_at_250_C": {"equation": "O–H* + HfCl₄ → O–HfCl₃* + HCl", "sort": "exchange of its Cl with the face's O–H", "lengths_at_its_top_Å": {"O–H, parting": 1.39, "H–Cl, forming": 1.43, "Hf–O, forming": 2.1}, "barrier_eV": {"r²SCAN+rVV10": 0.59, "rev-vdW-DF2": 0.57, "optB88-vdW": 0.59, "HSE06-D3(BJ)": 0.63, "ωB97M-V": 0.72, "spread": "0.15 eV (25%)"}, "top_eV": {"r²SCAN+rVV10": -0.73, "rev-vdW-DF2": -0.47, "optB88-vdW": -0.69, "HSE06-D3(BJ)": -0.73, "ωB97M-V": -0.72, "spread": "0.26 eV (36%)"}, "reaction_energy_with_the_by_product_in_the_gas_eV": {"r²SCAN+rVV10": -0.56, "rev-vdW-DF2": -0.43, "optB88-vdW": -0.59, "HSE06-D3(BJ)": -0.66, "ωB97M-V": -0.67, "spread": "0.24 eV (43%)"}, "desorption_barrier_of_the_by_product_eV": {"r²SCAN+rVV10": 0.5, "rev-vdW-DF2": 0.4, "optB88-vdW": 0.49, "HSE06-D3(BJ)": 0.43, "ωB97M-V": 0.49, "spread": "0.10 eV (20%)"}, "vibrations": "calculated", "log10_prefactor_per_second_at_250_C": 12.5}, "log10_rate_of_the_fastest_reaction_per_site_per_second": {"r²SCAN+rVV10": [4.2, 4.1, 4.0], "rev-vdW-DF2": [4.1, 3.7, 3.1], "optB88-vdW": [4.2, 4.1, 4.0], "HSE06-D3(BJ)": [4.2, 4.1, 4.0], "ωB97M-V": [4.1, 4.1, 4.0], "spread": [0.1, 0.4, 0.9]}}}, "inhibitor_on_the_clean_surfaces": {"NiAl(110)": {"cell": "0.92 nm², 64 atoms before the gas, 3×3 k-points and 510 eV", "whole_molecule": {"held_by": "1 bond between its S and the face's Ni", "shortest_distances_Å": {"its S to the face's Ni": 2.24}, "bader_charge_of_the_bound_molecule_e": 0.02, "binding_energy_eV": {"r²SCAN+rVV10": -0.97, "rev-vdW-DF2": -0.83, "optB88-vdW": -0.86, "spread": "0.14 eV (14%)"}, "vibrations": "calculated", "desorption": {"log10_prefactor_per_second_at_250_C": 17.7, "log10_rate_constant_per_second": {"r²SCAN+rVV10": [7.3, 9.3, 10.6], "rev-vdW-DF2": [8.9, 10.6, 11.7], "optB88-vdW": [8.6, 10.3, 11.5], "spread": [1.6, 1.3, 1.1]}}}, "fastest_reaction_by_r²SCAN+rVV10_at_250_C": {"equation": "BuSH → SBu* + H*, by S–H scission", "doubts": ["Some of these results are doubtful; see the notes after them."], "sort": "scission of its S–H bond", "bader_charge_of_the_gas's_atoms_at_its_end_e": -1.23, "barrier_eV": {"r²SCAN+rVV10": 0.25, "rev-vdW-DF2": 0.24, "optB88-vdW": 0.27, "spread": "0.03 eV (12%)"}, "top_eV": {"r²SCAN+rVV10": -0.72, "rev-vdW-DF2": -0.58, "optB88-vdW": -0.59, "spread": "0.14 eV (19%)"}, "vibrations": "calculated and estimated", "log10_prefactor_per_second_at_250_C": 12.9, "notes_on_the_results": {"doubts": ["Its top has no imaginary vibration among the atoms that were moved, so it's very flat, or needs more of the face to move.", "Its reaction energy is that of a lower form of the product, to which no way was calculated."]}}, "log10_rate_of_the_fastest_reaction_per_site_per_second": {"r²SCAN+rVV10": [5.4, 5.4, 5.2], "rev-vdW-DF2": [5.4, 5.1, 4.6], "optB88-vdW": [5.4, 5.2, 4.7], "spread": [0.0, 0.3, 0.6]}, "other_reactions": [{"equation": "BuSH → SH* + C₄H₉*", "doubts": ["Some of these results are doubtful; see the notes after them."], "notes_on_the_results": {"doubts": ["Its reaction energy is that of a lower form of the product, to which no way was calculated."]}}]}, "SiO₂": {"cell": "1.45 nm², 101 atoms before the gas, 1×1 k-points and 540 eV", "whole_molecule": {"held_by": "2 hydrogen bonds between its S and the face's H", "shortest_distances_Å": {"its S to the face's H": 2.17}, "bader_charge_of_the_bound_molecule_e": 0.09, "binding_energy_eV": {"r²SCAN+rVV10": -0.94, "rev-vdW-DF2": -0.9, "optB88-vdW": -1.14, "HSE06-D3(BJ)": -1.03, "ωB97M-V": -0.94, "spread": "0.24 eV (26%)"}, "vibrations": "calculated", "desorption": {"log10_prefactor_per_second_at_250_C": 17.4, "log10_rate_constant_per_second": {"r²SCAN+rVV10": [7.6, 9.5, 10.8], "rev-vdW-DF2": [8.1, 9.9, 11.1], "optB88-vdW": [5.2, 7.5, 9.1], "HSE06-D3(BJ)": [6.5, 8.6, 10.0], "ωB97M-V": [7.6, 9.5, 10.8], "spread": [2.9, 2.4, 2.0]}}}, "fastest_reaction_by_r²SCAN+rVV10_at_250_C": {"equation": "OH* + BuSH → SBu* + H₂O", "sort": "condensation of its S–H with the face's O–H group", "lengths_at_its_top_Å": {"S–H, parting": 1.68, "Si–O, parting": 1.74, "H–O, forming": 1.16, "Si–S, forming": 2.47}, "barrier_eV": {"r²SCAN+rVV10": 1.61, "rev-vdW-DF2": 1.58, "optB88-vdW": 1.62, "HSE06-D3(BJ)": 1.64, "ωB97M-V": 1.73, "spread": "0.15 eV (9%)"}, "top_eV": {"r²SCAN+rVV10": 0.67, "rev-vdW-DF2": 0.68, "optB88-vdW": 0.47, "HSE06-D3(BJ)": 0.61, "ωB97M-V": 0.79, "spread": "0.32 eV (48%)"}, "desorption_barrier_of_the_by_product_eV": {"r²SCAN+rVV10": 0.2, "rev-vdW-DF2": 0.06, "optB88-vdW": 0.13, "HSE06-D3(BJ)": 0.06, "ωB97M-V": 0.17, "spread": "0.14 eV (70%)"}, "vibrations": "calculated", "log10_prefactor_per_second_at_250_C": 11.9}, "log10_rate_of_the_fastest_reaction_per_site_per_second": {"r²SCAN+rVV10": [-8.5, -7.0, -5.9], "rev-vdW-DF2": [-8.6, -7.1, -6.0], "optB88-vdW": [-6.6, -5.1, -4.3], "HSE06-D3(BJ)": [-7.8, -6.4, -5.4], "ωB97M-V": [-10.0, -8.1, -6.9], "spread": [3.4, 3.0, 2.6]}, "other_reactions": [{"equation": "BuSH → SBu* + H*, by S–H scission, opening one of the face's Si–O bonds", "notes_on_the_results": {"doubts": ["At 250 °C its product mostly falls back.", "A path with a saddle 0.12 eV lower was passed over, for its poorer product or its other stages."]}}]}}, "inhibitor_layers": {"NiAl(110)": {"form": "a layer of C₄H₉S from BuSH, held by S–Ni bonds (BuSH → C₄H₉S* + ½ H₂)", "molecules_in_the_cell": 6, "molecules_per_nm2": 6.5, "height_Å": 7.5, "bonds_to_the_face": {"S–Ni": {"for_each_molecule": 1.3, "mean_Å": 2.26}, "S–Al": {"for_each_molecule": 1.7, "mean_Å": 2.51}}, "share_of_the_face_hidden_from_above": 1.0, "widest_opening_from_above_Å": 0.0, "widest_opening_with_one_missing_Å": 1.6, "energy_of_adding_the_first_eV": {"r²SCAN+rVV10": -1.53, "rev-vdW-DF2": -1.3, "optB88-vdW": -1.29, "spread": "0.24 eV (16%)"}, "loss_by_heat": {"equation": "C₄H₉S* → C₄H₉* + S*", "doubts": ["Some of these results are doubtful; see the notes after them."], "top_eV": {"r²SCAN+rVV10": 1.06, "rev-vdW-DF2": 0.94, "optB88-vdW": 0.95, "spread": "0.12 eV (11%)"}, "reaction_energy_eV": {"r²SCAN+rVV10": 0.7, "rev-vdW-DF2": 0.58, "optB88-vdW": 0.55, "spread": "0.15 eV (21%)"}, "vibrations": "calculated and estimated", "log10_rate_of_crossing_its_top_per_molecule_per_second": {"r²SCAN+rVV10": [0.8, 3.2, 4.8], "rev-vdW-DF2": [2.3, 4.4, 5.8], "optB88-vdW": [2.1, 4.2, 5.7], "spread": [1.5, 1.2, 1.0]}, "notes_on_the_results": {"doubts": ["By r²SCAN+rVV10 at 250 °C its product mostly falls back, so its rate of crossing is an upper limit on its decomposing by this path.", "In C₄H₉S* → C₄H₉* + S* nothing was followed to the gas. Its products lie where the path ended, which may be far above their lowest places. So the molecule may decompose nearly as fast as it crosses that top."]}}}, "SiO₂": {"form": "a layer of C₄H₉S from BuSH, held by S–Si bonds, in place of some of the face's OH (BuSH + OH* → C₄H₉S* + H₂O)", "molecules_in_the_cell": 5, "molecules_per_nm2": 3.4, "height_Å": 3.5, "bonds_to_the_face": {"S–Si": {"for_each_molecule": 1.0, "mean_Å": 2.11}}, "share_of_the_face_hidden_from_above": 0.94, "widest_opening_from_above_Å": 1.6, "widest_opening_with_one_missing_Å": 2.4, "face's_protons_left_in_the_cell": {"O–H": 1}, "energy_of_adding_the_first_eV": {"r²SCAN+rVV10": 0.24, "rev-vdW-DF2": 0.19, "optB88-vdW": 0.06, "HSE06-D3(BJ)": 0.06, "ωB97M-V": 0.2, "spread": "0.18 eV (75%)"}, "notes_on_the_results": {"doubts": ["By r²SCAN+rVV10 this form wouldn't be taken up in 100 s at 100 Pa and then stay for a second, between 100 and 300 °C, so the layer may not form.", "At 200 °C, with the inhibitor at 100 Pa and what it gives off at 0.1 Pa, this layer's free energy is about 1.7 eV a cell above that of the clean face, by r²SCAN+rVV10 and a lone molecule's thermal terms. So it would fill only with more of the inhibitor, or less of that gas."]}}}, "precursor_on_a_full_layer": {"NiAl(110)": {"note": "These take the layer as given, though r²SCAN+rVV10 doesn't show it to stay at 150 or 250 or 350 °C.", "cell": "0.92 nm², with 148 atoms in the slab and its layer, 2×2 k-points and a cutoff of 510 eV", "whole_molecule": {"held_by": "no bond or hydrogen bond, going by distances", "shortest_distances_Å": {"its Hf to an inhibitor's H": 3.26}, "height_of_its_Hf_above_the_undisturbed_layer's_highest_heavy_atom_Å": 3.7, "bader_charge_of_the_bound_molecule_e": -0.05, "binding_energy_eV": {"r²SCAN+rVV10": -0.33, "rev-vdW-DF2": -0.3, "optB88-vdW": -0.45, "spread": "0.15 eV (45%)"}, "vibrations": "estimated", "desorption": {"log10_rate_constant_per_second": {"r²SCAN+rVV10": ["at once", "at once", "at once"], "rev-vdW-DF2": ["at once", "at once", "at once"], "optB88-vdW": ["at once", "at once"]}}}, "fastest_reaction_by_r²SCAN+rVV10_at_250_C": {"equation": "[C₄H₉S]* + HfCl₄ → Cl* + [C₄H₉S]HfCl₃, where the inhibitor's group is in square brackets", "doubts": ["Some of these results are doubtful; see the notes after them."], "sort": "an attack at the S that anchors the inhibitor, with a ligand going to the face's Al", "lengths_at_its_top_Å": {"Hf–Cl, parting": 4.0, "Hf–S, forming": 2.37}, "barrier_eV": {"rev-vdW-DF2": 1.4, "optB88-vdW": 1.28}, "reaction_energy_with_the_by_product_in_the_gas_eV": {"r²SCAN+rVV10": 0.5, "rev-vdW-DF2": 0.34, "optB88-vdW": 0.43, "spread": "0.16 eV (32%)"}, "desorption_barrier_of_the_by_product_eV": {"r²SCAN+rVV10": 0.56, "rev-vdW-DF2": 0.55, "optB88-vdW": 0.87, "spread": "0.32 eV (57%)"}, "vibrations": "estimated", "log10_prefactor_per_second_at_250_C": 12.5, "notes_on_the_results": {"doubts": ["Its saddle wasn't followed down to the reactants and the products."]}}, "log10_rate_of_the_fastest_reaction_per_site_per_second": {"rev-vdW-DF2": [-14.2, -11.5, -9.7], "optB88-vdW": [-10.9, -8.9, -7.4]}}, "SiO₂": "It wasn't calculated, since this layer isn't shown to stay at any of these temperatures, by any of the methods."}, "precursor_on_a_layer_with_one_molecule_missing": {"NiAl(110)": {"note": "These take the layer as given, though r²SCAN+rVV10 doesn't show it to stay at 150 or 250 or 350 °C.", "cell": "0.92 nm², with 134 atoms in the slab and its layer, 2×2 k-points and a cutoff of 510 eV", "whole_molecule": {"held_by": "no bond or hydrogen bond, going by distances", "shortest_distances_Å": {"its Cl to an inhibitor's H": 2.79}, "height_of_its_Hf_above_the_undisturbed_layer's_highest_heavy_atom_Å": 2.3, "bader_charge_of_the_bound_molecule_e": -0.03, "binding_energy_eV": {"r²SCAN+rVV10": -0.38, "rev-vdW-DF2": -0.35, "optB88-vdW": -0.54, "spread": "0.19 eV (50%)"}, "vibrations": "estimated", "desorption": {"log10_rate_constant_per_second": {"r²SCAN+rVV10": ["at once", "at once", "at once"], "rev-vdW-DF2": ["at once", "at once", "at once"], "optB88-vdW": [11.3, 12.3, 13.0]}}}, "fastest_reaction_by_r²SCAN+rVV10_at_250_C": {"equation": "HfCl₄ → HfCl₃* + Cl*", "sort": "scission of its Hf–Cl bond", "lengths_at_its_top_Å": {"Hf–Cl, parting": 3.43}, "barrier_eV": {"r²SCAN+rVV10": 1.38, "rev-vdW-DF2": 1.61, "optB88-vdW": 1.7, "spread": "0.32 eV (23%)"}, "vibrations": "from the clean face and estimated", "log10_prefactor_per_second_at_250_C": 12.5, "notes_on_the_results": {"doubts": ["The search met a form of the layer that lies 0.23 eV below the one that it was given, and its energies count from that."]}}, "log10_rate_of_the_fastest_reaction_per_site_per_second": {"r²SCAN+rVV10": [-13.0, -10.7], "rev-vdW-DF2": [-16.2, -13.8, -13.4], "optB88-vdW": [-15.0, -12.6, -12.5]}, "notes_on_the_results": {"doubts": ["The search met a form of the layer that lies 0.23 eV below the one that it was given, and its energies count from that."]}}, "SiO₂": "It wasn't calculated, since this layer isn't shown to stay at any of these temperatures, by any of the methods."}, "comparison": {"about": "These are calculated steps on ideal slabs, and no forecast of whether or where a film grows, even where the methods agree. A rule that we built on such steps called 22 of 50 published cases of selective deposition rightly (44%), where always saying “no selectivity” gets 25. What follows comes from the same states as the rates above. The precursor's uptake is how often an empty site gains it for at least a second. Where the bound molecule stays that long, every collision is assumed to count, less any that a calculated saddle before that state turns back. Otherwise it's the collisions times the chance of its likeliest reaction that leaves its central atom there. It has a range where a product can fall back or carry that atom off, or where the whole molecule, if it ignored its neighbours, would fill most sites but leaves within a second, as the further step that uses that state up takes a second or no time. Where r²SCAN+rVV10 has a by-product leave within that second, its calculated exit is the further step, and gives no range. By our own criterion the inhibitor stays where a lone molecule takes the layer's form within 100 s at 100 Pa, and then can't return to the gas within a second. A form that loses an H to a metal, or an acidic one to a bare metallic nitride's N or a metal's adsorbed O (whose hop to the metal is assumed), stays instead unless it's over 0.2 eV uphill in free energy, with that H adsorbed or gone as H₂ at 0.1 Pa, and always where we lack the H's energy. The layer is then taken to be complete, unless heat removes one of its molecules, or takes one over the top of a scission on a metal (other than a β hydrogen's), within a second, which may only thin it, and the precursor then has no rate. Nor has it where a form that wouldn't last crosses such a top, or loses one of two fragments other than H, sooner than it returns to the gas. Otherwise, where no form stays the surface is taken to be clean, though a few molecules may still break there, and where only another form does, whose layer wasn't calculated, the precursor has no rate. A layer is full by our own cut-off on what a further molecule gains, and a missing molecule's site is as it was before the inhibitor came. Further bonds, cross-links and reactions of a molecule's leftover ligands are left out, and only a few sorts of loss were searched. A form that has given off a by-product is assumed not to return, though on a hydroxylated oxide it might, by taking a neighbouring OH's proton.", "the_inhibitor's_fate": {"NiAl(110)": {"r²SCAN+rVV10": ["thins or decomposes", "thins or decomposes", "thins or decomposes"], "rev-vdW-DF2": ["thins or decomposes", "thins or decomposes", "thins or decomposes"], "optB88-vdW": ["thins or decomposes", "thins or decomposes", "thins or decomposes"]}, "SiO₂": {"r²SCAN+rVV10": ["reacts too slowly to stay", "reacts too slowly to stay", "reacts too slowly to stay"], "rev-vdW-DF2": ["reacts too slowly to stay", "reacts too slowly to stay", "reacts too slowly to stay"], "optB88-vdW": ["reacts too slowly to stay", "reacts too slowly to stay", "reacts too slowly to stay"], "HSE06-D3(BJ)": ["reacts too slowly to stay", "reacts too slowly to stay", "reacts too slowly to stay"], "ωB97M-V": ["reacts too slowly to stay", "reacts too slowly to stay", "reacts too slowly to stay"]}}, "log10_of_the_precursor's_uptake_on_NiAl(110)_over_that_on_SiO₂": {"without the inhibitor": {"r²SCAN+rVV10": [0.0, "-5.1 to 0.0", "-6.8 to 0.0"], "rev-vdW-DF2": ["-5.7 to 0.1", "-7.3 to 0.4", "-8.1 to 1.0"], "optB88-vdW": ["-5.5 to 0.0", "-7.6 to 0.0", "-8.9 to 0.1"], "spread": [5.7, 2.5, 2.1]}}, "at_250_C": {"the inhibitor": "By r²SCAN+rVV10, on NiAl(110) the inhibitor thins or decomposes, and on SiO₂ it reacts too slowly to stay. On NiAl(110) heat breaks up a better-held molecule of the layer in very roughly 10^-3 s (C₄H₉S* → C₄H₉* + S*, +0.7 eV), though its fragments may rejoin. What that leaves can differ from the calculated gap.", "without the inhibitor": "By r²SCAN+rVV10, on NiAl(110) the precursor is taken up by reacting (HfCl₄ → HfCl₃* + Cl*), at about 10^-1 s⁻¹, or at about 10^4 s⁻¹ if the whole molecule, which fills most sites but leaves within a second, is used up at once. On NiAl(110) that uptake is an empty site's, but most sites hold the whole molecule, and so react at about 10^-2 s⁻¹. On SiO₂ the precursor is taken up by reacting (O–H* + HfCl₄ → O–HfCl₃* + HCl), at about 10^4 s⁻¹. Its calculated uptake is left undecided between the two by all 3 methods."}}, "run_times": {"about": "Measured hours of all the calculations that this pair draws on, most of which other records share. A card is a GPU.", "programs": ["dft", "dft", "PET-MAD-S 1.6.0", "simple-dftd3 1.7"], "r²SCAN+rVV10": {"core_hours": 521.23}, "rev-vdW-DF2": {"core_hours": 60.76}, "optB88-vdW": {"core_hours": 57.73}, "HSE06-D3(BJ)": {"core_hours": 0.25, "card_hours": 0.11}, "ωB97M-V": {"core_hours": 0.73, "card_hours": 0.2}, "searches, and other runs": {"core_hours": 323.0, "card_hours": 0.19}}}